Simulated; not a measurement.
{"formula": "Sr2ZnUS5", "space_group": "Cmc2_1", "property": "Bader charges", "method": {"name": "r²SCAN, with Bader's analysis of the density", "program": "our DFT code", "known_error": "In our tests on over 100 crystals, our DFT code's and VASP's mean charges of an element differed by 0.01 e in the median, and by about 0.3 e at most, in perchlorates, where our DFT code's match a calculation with all the electrons."}, "notes": ["Sites are numbered by element in the order of the structure's list, and are given only where an element's atoms differ by 0.05 e or more.", "A Bader charge is not an oxidation state: in a salt it's usually smaller, and in an alloy it also counts how the atoms share the space.", "Our own script averages the atoms' charges, and gives any maximum of the density on a bond between two like atoms of a non-metal or metalloid to those atoms.", "The values leave out spin–orbit coupling.", "The remaining notes are on the crystal's structure and ground state.", "A partly filled 5f shell has several states in r²SCAN, and a calculation can end in one that is up to 0.1 eV per atom above the lowest, with another gap and another ranking of the magnetic orders.", "The ground state's moments on uranium are the spins alone, without the orbital moments that spin–orbit coupling brings. The real moments on uranium, and their order, may be quite different, or they may vanish.", "r²SCAN puts the filled 5f levels of uranium too high and the empty ones too low, so the real gap may be much wider than r²SCAN's.", "r²SCAN can choose the wrong magnetic order, or give one to a crystal that really has none."], "caution": "The crystal's structure or ground state is in some doubt; see the notes after the results.", "values": {"mean_charges_e": {"Sr": 1.56, "Zn": 0.9, "U": 2.09, "S": -1.22}, "charges_of_unlike_sites_e": {"S1": -1.05, "S2": -1.25, "S3": -1.22, "S4": -1.31, "S5": -1.28}, "mean_basin_volumes_Å3": {"Sr": 19.0, "Zn": 13.0, "U": 19.3, "S": 29.5}}, "structure": {"cell": {"a": 4.042, "b": 17.347, "c": 12.416}, "sites": [["Sr", "4a", 0, 0.108, 0], ["Sr", "4a", 0, 0.1222, 0.3624], ["Zn", "4a", 0, 0.4459, 0.2488], ["U", "4a", 0, 0.2042, 0.664], ["S", "4a", 0, 0.0489, 0.6489], ["S", "4a", 0, 0.2911, 0.0173], ["S", "4a", 0, 0.3094, 0.3131], ["S", "4a", 0, 0.356, 0.6776], ["S", "4a", 0, 0.4976, 0.9119]], "relaxed_in": "r²SCAN", "starting_structure": "a calculated one from the Alexandria database"}, "ground_state": {"method": "r²SCAN", "program": "our DFT code", "energy_above_hull_meV_per_atom": 28, "magnetic_order": "antiferromagnetic", "kind_of_order_is_decided_in_this_method": false}, "notes_on_the_results": {"notes": ["The remaining notes are on the crystal's structure and ground state.", "The magnetic order is undecided, since the lowest states are too close to rank with confidence."]}, "run_times": {"this_property": ["Our DFT code, r²SCAN single point with Bader charges (36 atoms, 60 k-points, spin-polarised): 6.2 min on 16 vCPUs (Intel Xeon)."]}}